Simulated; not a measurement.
{"formula": "AgSnGe2Se4", "space_group": "Fmm2", "property": "optical response and colour of a metal", "method": {"name": "r²SCAN", "program": "dft", "known_error": "In our tests on 21 metals, its reflectance near 633 nm missed the measured one by 4 percentage points in the median, but by 19 to 28 in copper, TiN and AuAl₂, and in an earlier test by 38 in VN."}, "notes": ["The spectrum is that of independent particles, without local fields or spin–orbit coupling. The free electrons' damping isn't calculated, but taken as 0.1 eV. The transitions between bands are smeared by 0.1 eV, and their lifetimes, which would smooth peaks and dips, are left out.", "A reflectance is a flat surface's at normal incidence, and the colour is that of its mirror reflection in daylight. They and ε are means over polarisations. The film is free-standing and has that mean ε, and the sunlight is AM1.5G. The sphere is far smaller than the wavelength, and a value for a range is a mean over photon energy.", "The lowest plasmon is taken as the first energy at which ε₁ rises through zero with an ε₂ under 2, or under 5 if that zero is sharp. The strongest peak of energy loss can lie far higher. Over 8 eV ε₁ often grazes zero, so the plasmon can be many eV wide, and another zero could have counted. Its energy hasn't been tested against measurement."], "values": {"unscreened_plasma_energy_of_free_electrons_eV": 3.08, "least_unscreened_plasma_energy_over_polarisations_eV": 2.91, "polarisation_of_plasmon_and_onset": "none, as they are those of the mean ε", "lowest_plasmon_eV": 16.62, "interband_onset_eV": null, "reflectance_percent": {"450 nm": 54, "550 nm": 50, "633 nm": 50, "650 nm": 50}, "permittivity_at_633_nm": {"ε1": 12, "ε2": 24}, "interband_ε2": {"0.5 eV": 19, "0.75 eV": 25, "1 eV": 10, "1.25 eV": 11, "1.5 eV": 17, "2 eV": 24, "3 eV": 20, "5 eV": 7.0}, "colour_CIELAB": {"L*": 76, "a*": 2, "b*": -4, "C*": 4}, "sunlight_absorbed_by_an_opaque_piece_percent": 51, "daylight_through_a_10_nm_film_percent": 20, "width_of_hyperbolic_range_eV": 0.0, "absorption_of_a_small_sphere_in_water_um2_per_um3": {"400 to 700 nm": 9.6, "700 to 1350 nm": 4.1}, "mean_interband_ε2_from_800_to_2500_nm": 16}, "structure": {"cell": {"a": 7.91, "b": 11.386, "c": 8.221}, "sites": [["Ag", "4a", 0, 0, 0], ["Sn", "4a", 0, 0, 0.4972], ["Ge", "8b", 0.25, 0.25, 0.2574], ["Se", "8c", 0, 0.2499, 0.9655], ["Se", "8d", 0.2485, 0, 0.7389]], "relaxed_in": "r²SCAN", "starting_structure": "a calculated one from the Alexandria database"}, "ground_state": {"method": "r²SCAN", "program": "dft", "energy_above_hull_meV_per_atom": 73, "magnetic_order": "none"}, "notes_on_the_results": {"notes": ["The free electrons' plasma energy is 3.08 eV (3.1 along a, 2.9 along b and 3.2 along c). The mean ε₁ first rises through zero at 0.52 eV, but with an ε₂ of 26 that is too damped to count as a plasmon. The lowest zero that is sharp, or has little loss, is the plasmon at 16.62 eV.", "Up to 8 eV, the mean ε₂ of the transitions between bands has local peaks of 28 at 0.7 eV, 24 at 2.0 eV and 25 at 2.8 eV. It is already over 1 at 0.3 eV, the lowest energy that is looked at, so no onset is given. A clear window, in which it stays under 1 just above the plasmon, is looked for only where the plasmon lies under 5 eV.", "At 633 nm, by axis, ε is 8.7 + 18i along a, 17 + 39i along b and 11 + 16i along c. Depending on the polarisation, it reflects 46% along a, 60% along b and 45% along c, a contrast of 15 points.", "Between 0.5 and 5 eV, a small sphere of it in water absorbs with its most prominent peak at 0.97 eV, where its cross-section for each volume is 5.4 μm² per μm³ and ε is −0.78 + 12i for the polarisation that absorbs most. By 5 eV that cross-section has risen further, to 76. The sphere's plasmon needs ε₁ near −3.5 and a small ε₂.", "From 2.72 eV to 3.51 eV, ε₁ is negative for one polarisation and positive for another, and that is the widest of several such stretches. But to count as hyperbolic it has to be larger in size than ε₂ in both, and no such range is 0.05 eV wide. Within that stretch it comes nearest at 2.84 eV, where ε is 4.8 + 22i along a, −9.8 + 30i along b and 6.9 + 21i along c."]}, "run_times": {"this_property": ["r²SCAN single point with independent-particle optics (8 atoms, 360 k-points, 116 bands, k·p interpolation between the k-points): 2.4 min on 4 vCPUs (AMD EPYC)."]}}